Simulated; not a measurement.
{"formula": "Sr3CdF8", "space_group": "I4/mmm", "property": "spin–orbit splittings at the band edges", "method": {"name": "r²SCAN with spin–orbit coupling", "program": "dft", "known_error": "In our tests on 11 semiconductors with no atom heavier than tellurium, r²SCAN's split-off energies were typically 5% under the measured ones (in Carrier and Wei, arXiv:cond-mat/0403409), while its gaps are usually too narrow, and its spin splittings have had only one test against measurement (Sakano et al., arXiv:1205.3005)."}, "notes": ["The bands, and so the gap, were made self-consistent with spin–orbit coupling, with no atom moved.", "The crystal has an inversion, which with time reversal keeps every level twofold, so no band's spins are split.", "Coordinates of k are in the reciprocal axes of the conventional cell.", "The remaining notes are on the crystal's structure and ground state.", "The gap of a halide in r²SCAN is typically 25 to 35% too narrow, by our tests."], "structure": {"cell": {"a": 5.693, "c": 11.364}, "sites": [["Sr", "2a", 0, 0, 0], ["Sr", "4d", 0, 0.5, 0.25], ["Cd", "2b", 0, 0, 0.5], ["F", "16m", 0.2419, 0.2419, 0.3785]], "relaxed_in": "r²SCAN", "starting_structure": "a calculated one from the Alexandria database"}, "values": {"r²SCAN_gap_without_the_coupling_eV": 5.88, "r²SCAN_gap_with_the_coupling_eV": 5.87, "valence_top_at": "near k = (0, 0, 0.67)", "conduction_bottom_at": "Γ", "valence_spin_splitting_meV": 0, "valence_spin_splitting_coefficient_α_eV_Å": 0, "conduction_spin_splitting_meV": 0, "conduction_spin_splitting_coefficient_α_eV_Å": 0}, "ground_state": {"method": "r²SCAN", "program": "dft", "energy_above_hull_meV_per_atom": 17, "magnetic_order": "none"}, "notes_on_the_results": {"notes": ["Without the coupling, neither edge is a threefold level that lies clear of the other bands, so no split-off energy is given."]}, "run_times": {"this_property": ["r²SCAN+SOC single point with band energies (12 atoms, 75 k-points, with a search for the band edges over many further k-points): 12 s on 16 vCPUs (Intel Xeon)."]}}